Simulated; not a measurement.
{"series": "Wet etching of Si(NH₂)₂(OH)–NHSiH₃, with 3 further water molecules", "what_changes": "the etchant", "about": "These values are gathered from the members' own records, and the series may have further members that aren't given here. A pair of members is compared in the methods that have both. The methods disagree on it if two put it in opposite orders, each by more than any stated margin, and it's otherwise too close to tell if one is within that margin. Signs are counted likewise. A percentage is null where the mean size is within the margin. Agreement between methods doesn't show that they're right.", "quantities": [{"quantity": "the free-energy barrier at 25 °C, in kJ/mol, as the largest rise from the separate reactants, their complex or an intermediate", "methods_and_checks": ["Each cluster is a free molecule, whose name gives the bond that breaks after a dash, or as atoms 1 and 2 of its SMILES, and one step's rate isn't a film's etch rate. The functionals' values are def2-TZVPD single points by PySCF 2.15.1, in SMD water unless another continuum is named, on B3LYP-D4's structures, which a learned potential proposed, and with B3LYP-D4's vibrations. Any CCSD(T) is Psi4 1.11's DLPNO, with MP2's correction to the basis limit and ωB97M-V's solvation. The separate reactants are the cluster alone, and the etchant with its waters, each at 1 mol/L but for water, which is pure. Every method's barrier is along the path whose top is the lowest found by ωB97M-V, though it may start from a minimum beside that path, and every method's highest free energy is on that same path, which needn't be the lowest by the other methods. These calculations missed their check against measurements. ωB97M-V's barriers are 13 kJ/mol (17%) off on average for molecules in water, and order 49 of 53 clearly different pairs rightly, but its differences are about as far off as the measured ones are large. Against films' etch rates it's 27 kJ/mol (30%) off for Si, Ge and their compounds, and 44 (54%) too low for metals' oxides. It orders only 24 of 35 clear pairs of films rightly, and wrongly makes nitride faster than silica in dilute HF, and Ge slower than Si in H₂O₂.", {"for": ["OH⁻", "H₃O⁺ (hydrolysis)", "water, helped by F⁻", "water, helped by H₂PO₄⁻", "water, helped by H₂SO₄", "water, helped by NH₃", "water, helped by NH₄⁺", "water, helped by ethylenediamine", "OH⁻ with N(CH₃)₄⁺", "water, helped by acetic acid"], "about": "Water's own path also runs in such a bath, so a barrier above water's doesn't mean that this etchant slows the step."}, {"for": ["two HF", "HF with H₃O⁺", "F⁻ with NH₄⁺", "HF₂⁻ with NH₄⁺", "HF with HCl", "HF with acetic acid", "H₃PO₄ with H₃O⁺", "H₂SO₄", "water, helped by H₂SO₄", "HCl", "OH⁻ with N(CH₃)₄⁺"], "about": "The etchant's parts start together, and the cost of bringing them together from a dilute bath is left out."}]}, {"quantity": "the path's highest free energy above the separate reactants at 25 °C, in kJ/mol", "methods_and_checks": ["Each cluster is a free molecule, whose name gives the bond that breaks after a dash, or as atoms 1 and 2 of its SMILES, and one step's rate isn't a film's etch rate. The functionals' values are def2-TZVPD single points by PySCF 2.15.1, in SMD water unless another continuum is named, on B3LYP-D4's structures, which a learned potential proposed, and with B3LYP-D4's vibrations. Any CCSD(T) is Psi4 1.11's DLPNO, with MP2's correction to the basis limit and ωB97M-V's solvation. The separate reactants are the cluster alone, and the etchant with its waters, each at 1 mol/L but for water, which is pure. Every method's barrier is along the path whose top is the lowest found by ωB97M-V, though it may start from a minimum beside that path, and every method's highest free energy is on that same path, which needn't be the lowest by the other methods. These calculations missed their check against measurements. ωB97M-V's barriers are 13 kJ/mol (17%) off on average for molecules in water, and order 49 of 53 clearly different pairs rightly, but its differences are about as far off as the measured ones are large. Against films' etch rates it's 27 kJ/mol (30%) off for Si, Ge and their compounds, and 44 (54%) too low for metals' oxides. It orders only 24 of 35 clear pairs of films rightly, and wrongly makes nitride faster than silica in dilute HF, and Ge slower than Si in H₂O₂.", {"for": ["OH⁻", "H₃O⁺ (hydrolysis)", "water, helped by F⁻", "water, helped by H₂PO₄⁻", "water, helped by H₂SO₄", "water, helped by NH₃", "water, helped by NH₄⁺", "water, helped by ethylenediamine", "OH⁻ with N(CH₃)₄⁺", "water, helped by acetic acid"], "about": "Water's own path also runs in such a bath, so a barrier above water's doesn't mean that this etchant slows the step."}, {"for": ["two HF", "HF with H₃O⁺", "F⁻ with NH₄⁺", "HF₂⁻ with NH₄⁺", "HF with HCl", "HF with acetic acid", "H₃PO₄ with H₃O⁺", "H₂SO₄", "water, helped by H₂SO₄", "HCl", "OH⁻ with N(CH₃)₄⁺"], "about": "The etchant's parts start together, and the cost of bringing them together from a dilute bath is left out."}], "members": [{"member": "water", "ωB97M-V": 58.7, "PBE0-D3(BJ)": 59.3, "LC-ωPBE-D3(BJ)": 58.1, "CCSD(T)": 64.8, "ωB97M-V in C-PCM": 70.3}, {"member": "OH⁻", "ωB97M-V": 55.9, "PBE0-D3(BJ)": 56.9, "r²SCAN-D4": 50.1, "LC-ωPBE-D3(BJ)": 59.2, "CCSD(T)": 59.1, "ωB97M-V in C-PCM": 61.3}, {"member": "H₃O⁺ (hydrolysis)", "ωB97M-V": 1.2, "PBE0-D3(BJ)": 1.4, "r²SCAN-D4": -1.6, "LC-ωPBE-D3(BJ)": 3.0, "CCSD(T)": 6.9, "ωB97M-V in C-PCM": -1.0}, {"member": "HF", "ωB97M-V": 17.2, "PBE0-D3(BJ)": 22.1, "r²SCAN-D4": 14.7, "LC-ωPBE-D3(BJ)": 17.2, "CCSD(T)": 26.9, "ωB97M-V in C-PCM": 22.6}, {"member": "F⁻", "ωB97M-V": 71.6, "PBE0-D3(BJ)": 68.5, "LC-ωPBE-D3(BJ)": 76.1, "CCSD(T)": 75.2, "ωB97M-V in C-PCM": 74.9}, {"member": "HF₂⁻", "PBE0-D3(BJ)": 52.0, "r²SCAN-D4": 39.2, "LC-ωPBE-D3(BJ)": 58.7, "CCSD(T)": 65.4, "ωB97M-V in C-PCM": 61.1}, {"member": "two HF", "ωB97M-V": 4.6, "PBE0-D3(BJ)": 8.1, "r²SCAN-D4": 2.0, "LC-ωPBE-D3(BJ)": 8.8, "ωB97M-V in C-PCM": 9.3}, {"member": "H₂F₃⁻", "ωB97M-V": 11.1, "PBE0-D3(BJ)": 15.8, "r²SCAN-D4": 4.8, "LC-ωPBE-D3(BJ)": 14.7, "ωB97M-V in C-PCM": 31.3}, {"member": "HF with H₃O⁺", "ωB97M-V": -14.6, "PBE0-D3(BJ)": -11.1, "r²SCAN-D4": -14.8, "LC-ωPBE-D3(BJ)": -11.7, "CCSD(T)": -12.4, "ωB97M-V in C-PCM": -20.6}, {"member": "F⁻ with NH₄⁺", "ωB97M-V": 55.4, "PBE0-D3(BJ)": 53.9, "r²SCAN-D4": 48.7, "LC-ωPBE-D3(BJ)": 59.6, "ωB97M-V in C-PCM": 58.3}, {"member": "HF₂⁻ with NH₄⁺", "ωB97M-V": 25.7, "PBE0-D3(BJ)": 22.4, "r²SCAN-D4": 15.5, "LC-ωPBE-D3(BJ)": 23.9, "ωB97M-V in C-PCM": 34.5}, {"member": "HF with HCl", "ωB97M-V": -14.0, "PBE0-D3(BJ)": -12.1, "r²SCAN-D4": -14.7, "LC-ωPBE-D3(BJ)": -15.1, "ωB97M-V in C-PCM": -9.7}, {"member": "HF with acetic acid", "ωB97M-V": -3.5, "PBE0-D3(BJ)": 1.0, "r²SCAN-D4": -5.3, "LC-ωPBE-D3(BJ)": -3.7, "ωB97M-V in C-PCM": 7.5}, {"member": "water, helped by F⁻", "ωB97M-V": 93.1, "PBE0-D3(BJ)": 92.3, "r²SCAN-D4": 81.7, "LC-ωPBE-D3(BJ)": 95.9, "ωB97M-V in C-PCM": 92.8}, {"member": "H₃PO₄", "ωB97M-V": 9.0, "PBE0-D3(BJ)": -1.6, "r²SCAN-D4": -8.3, "LC-ωPBE-D3(BJ)": -0.6, "CCSD(T)": 18.1, "ωB97M-V in C-PCM": 22.1}, {"member": "H₂PO₄⁻", "ωB97M-V": 40.2, "PBE0-D3(BJ)": 34.1, "r²SCAN-D4": 29.4, "LC-ωPBE-D3(BJ)": 34.6, "ωB97M-V in C-PCM": 49.9}, {"member": "H₃PO₄ with H₃O⁺", "ωB97M-V": -14.1, "PBE0-D3(BJ)": -23.6, "r²SCAN-D4": -21.7, "LC-ωPBE-D3(BJ)": -17.2, "ωB97M-V in C-PCM": -7.5}, {"member": "water, helped by H₂PO₄⁻", "ωB97M-V": 27.5, "PBE0-D3(BJ)": 23.0, "r²SCAN-D4": 19.3, "LC-ωPBE-D3(BJ)": 20.9, "ωB97M-V in C-PCM": 44.5}, {"member": "H₂SO₄", "ωB97M-V": -17.7, "PBE0-D3(BJ)": -24.0, "r²SCAN-D4": -25.8, "LC-ωPBE-D3(BJ)": -22.3, "ωB97M-V in C-PCM": -23.6}, {"member": "water, helped by H₂SO₄", "ωB97M-V": -20.7, "PBE0-D3(BJ)": -21.3, "r²SCAN-D4": -22.1, "LC-ωPBE-D3(BJ)": -24.2, "ωB97M-V in C-PCM": -22.4}, {"member": "HCl", "ωB97M-V": 27.6, "PBE0-D3(BJ)": 24.9, "r²SCAN-D4": 23.9, "LC-ωPBE-D3(BJ)": 20.2, "CCSD(T)": 30.9, "ωB97M-V in C-PCM": 27.4}, {"member": "NH₃", "ωB97M-V": 91.5, "PBE0-D3(BJ)": 83.1, "r²SCAN-D4": 77.8, "LC-ωPBE-D3(BJ)": 84.3, "ωB97M-V in C-PCM": 101.5}, {"member": "water, helped by NH₃", "ωB97M-V": 57.4, "PBE0-D3(BJ)": 50.9, "r²SCAN-D4": 44.8, "ωB97M-V in C-PCM": 69.3}, {"member": "water, helped by NH₄⁺", "ωB97M-V": 52.1, "PBE0-D3(BJ)": 48.8, "r²SCAN-D4": 42.6, "LC-ωPBE-D3(BJ)": 53.7, "ωB97M-V in C-PCM": 56.3}, {"member": "water, helped by ethylenediamine", "ωB97M-V": 65.7, "PBE0-D3(BJ)": 54.7, "r²SCAN-D4": 47.5, "LC-ωPBE-D3(BJ)": 59.9, "ωB97M-V in C-PCM": 72.0}, {"member": "OH⁻ with N(CH₃)₄⁺", "PBE0-D3(BJ)": 55.6, "r²SCAN-D4": 52.6, "LC-ωPBE-D3(BJ)": 57.5, "ωB97M-V in C-PCM": 55.5}, {"member": "NH₂O⁻", "ωB97M-V": 57.1, "PBE0-D3(BJ)": 58.5, "r²SCAN-D4": 50.6, "LC-ωPBE-D3(BJ)": 60.8, "ωB97M-V in C-PCM": 61.5}, {"member": "NH₂OH, by its O", "ωB97M-V": 60.2, "PBE0-D3(BJ)": 55.7, "r²SCAN-D4": 49.1, "LC-ωPBE-D3(BJ)": 55.6, "ωB97M-V in C-PCM": 80.1}, {"member": "HO₂⁻, keeping its O–O bond", "ωB97M-V": 58.9, "PBE0-D3(BJ)": 58.5, "r²SCAN-D4": 47.5, "LC-ωPBE-D3(BJ)": 63.6, "ωB97M-V in C-PCM": 71.9}, {"member": "H₂O₂, keeping its O–O bond", "ωB97M-V": 63.5, "PBE0-D3(BJ)": 59.3, "LC-ωPBE-D3(BJ)": 63.1, "ωB97M-V in C-PCM": 62.9}, {"member": "acetic acid", "ωB97M-V": 38.9, "PBE0-D3(BJ)": 37.5, "r²SCAN-D4": 33.5, "LC-ωPBE-D3(BJ)": 36.5, "ωB97M-V in C-PCM": 53.7}, {"member": "water, helped by acetic acid", "ωB97M-V": 24.4, "PBE0-D3(BJ)": 23.8, "r²SCAN-D4": 18.5, "LC-ωPBE-D3(BJ)": 24.7, "ωB97M-V in C-PCM": 33.4}]}, {"quantity": "the free energy of the whole reaction with the neutral reagent, between separate molecules with no explicit water at 25 °C, in kJ/mol", "methods_and_checks": ["Each cluster is a free molecule, whose name gives the bond that breaks after a dash, or as atoms 1 and 2 of its SMILES, and one step's rate isn't a film's etch rate. The functionals' values are def2-TZVPD single points by PySCF 2.15.1, in SMD water unless another continuum is named, on B3LYP-D4's structures, which a learned potential proposed, and with B3LYP-D4's vibrations. Any CCSD(T) is Psi4 1.11's DLPNO, with MP2's correction to the basis limit and ωB97M-V's solvation. The separate reactants are the cluster alone, and the etchant with its waters, each at 1 mol/L but for water, which is pure.", "Against eight measured equilibria, ωB97M-V's net reactions are 28 kJ/mol (109%) too favourable for the four in which HF replaces a borate's OH, and 6 (47%) off on average for the rest.", {"for": ["HF"], "about": "Against the NBS tables (Wagman et al., J. Phys. Chem. Ref. Data 11, Suppl. 2, 1982), ωB97M-V in SMD hydrates a lone HF 14 kJ/mol (43%) too weakly, and a water 4 kJ/mol (16%) too strongly, which by itself makes the side with HF too high."}], "members": [{"member": "water", "ωB97M-V": -39.7, "PBE0-D3(BJ)": -37.1, "r²SCAN-D4": -42.0, "LC-ωPBE-D3(BJ)": -36.2, "CCSD(T)": -38.1, "ωB97M-V in C-PCM": -42.7}, {"member": "HF", "ωB97M-V": -82.7, "PBE0-D3(BJ)": -78.6, "r²SCAN-D4": -87.0, "LC-ωPBE-D3(BJ)": -78.6, "CCSD(T)": -80.7, "ωB97M-V in C-PCM": -83.0}, {"member": "H₃PO₄", "note": "The form of N[Si](N)(O)OP(=O)(O)O that is used has NH₃(Si) and O(P) in place of the named form's NH₂(Si) and OH(P), since none was found that is clearly lower by ωB97M-V.", "ωB97M-V": -62.8, "r²SCAN-D4": -69.1, "LC-ωPBE-D3(BJ)": -65.9, "CCSD(T)": -62.4, "ωB97M-V in C-PCM": -55.9}, {"member": "H₂SO₄", "note": "The form of N[Si](N)(O)OS(=O)(=O)O that is used has NH₃(Si) and O(S) in place of the named form's NH₂(Si) and OH(S), since none was found that is clearly lower by ωB97M-V.", "ωB97M-V": -102.1, "PBE0-D3(BJ)": -103.0, "r²SCAN-D4": -107.0, "LC-ωPBE-D3(BJ)": -105.2, "CCSD(T)": -101.6, "ωB97M-V in C-PCM": -93.9}, {"member": "HCl", "ωB97M-V": -40.3, "PBE0-D3(BJ)": -43.1, "r²SCAN-D4": -43.0, "LC-ωPBE-D3(BJ)": -38.7, "CCSD(T)": -38.0, "ωB97M-V in C-PCM": -37.7}, {"member": "NH₃", "ωB97M-V": 10.9, "PBE0-D3(BJ)": 11.1, "r²SCAN-D4": 10.9, "LC-ωPBE-D3(BJ)": 11.9, "CCSD(T)": 12.0, "ωB97M-V in C-PCM": 12.5}, {"member": "NH₂OH, by its O", "ωB97M-V": -26.4, "PBE0-D3(BJ)": -22.4, "r²SCAN-D4": -29.0, "LC-ωPBE-D3(BJ)": -21.7, "CCSD(T)": -25.5, "ωB97M-V in C-PCM": -26.3}, {"member": "H₂O₂, keeping its O–O bond", "ωB97M-V": -21.6, "PBE0-D3(BJ)": -17.9, "r²SCAN-D4": -26.3, "LC-ωPBE-D3(BJ)": -16.4, "CCSD(T)": -20.5, "ωB97M-V in C-PCM": -24.4}, {"member": "acetic acid", "ωB97M-V": -25.0, "PBE0-D3(BJ)": -21.2, "r²SCAN-D4": -26.2, "LC-ωPBE-D3(BJ)": -21.6, "CCSD(T)": -23.1, "ωB97M-V in C-PCM": -26.8}]}]}